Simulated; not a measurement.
{"material": "amorphous Sr₀.₉Ga₀.₁O₁.₀₅ on GaN", "family": "amorphous insulators on GaN and silicon carbide", "design": {"channel": "GaN", "host": "Sr", "guest": "Ga", "share": 0.1, "nitrogen": 0}, "what": "one periodic stack of amorphous Sr₀.₉Ga₀.₁O₁.₀₅ and GaN(0001), with two interfaces", "formula": "Ga126Sr49H18N120O67", "method": "Quenched from the melt with the learned potential PET-MAD, and partly relaxed in r²SCAN with the channel's inner planes held. The barriers use this stack's line-up, HSE06 edges for the channel, and dielectric-dependent PBE0 edges for the vibrating glass. The channel is two mirrored halves, whose backs are capped with hydrogen and face each other across a gap.", "check_against_measurements": {"summary": "Barriers for holes were compared with 18 photoemission values from three groups, mostly of simple oxides on GaN. A change of insulator within one group's values was 0.63 eV off, against 1.03 eV for predicting no change, but among the metal oxides alone it was hardly better than predicting no change. Barriers for electrons failed the same check (1.6 eV off, no better than no change), and oxynitrides, the interface's own dipole and the other properties are unchecked.", "properties": {"barrier for holes": {"bar": "missed, with an error in a change of 0.63 eV, where 0.5 was allowed and predicting no change gives 1.03", "least_change_taken_as_resolved": "0.65 eV"}}, "failed": {"barrier for electrons": "an error in a change of 1.63 eV, against a bar of 0.50 and 1.60 for predicting no change"}}, "known_limit": "Against 12 measured cases on GaN and SiC, ten of this method's conduction edges were within about 0.8 eV, as often high as low. MgO's was about 3 eV too low, and that of an oxide of Al and Ti 1.5 eV too high. So a change in the barrier for electrons between insulators was no better than predicting none.", "caveats": ["By our own rule, a cell is partly crystallised if its cations' strongest Bragg peak is over half a perfect crystal's. Glassy ones have 0.15 to 0.4 of it, and some lie between.", "The hybrid's gaps of these glasses can miss those of real films by about 2 eV either way. Silica's is 9.9 eV against a measured 8.9 (Afanas'ev and Stesmans, 2000), and MgO's barriers on GaN are 2.3 eV for holes and 0.1 for electrons, against a measured 1.2 and 2.8 (Supardan and colleagues, 2019)."], "quench_ps": 13.8, "partly_crystallised": false, "strongest_bragg_peak_of_the_cations": 0.307, "barriers_ev": {"electrons": 1.055, "holes": 0.322}, "r2scan_gap_at_one_k_point_ev": 1.833, "largest_force_left_ev_angstrom": 0.098, "structure_from_learned_potential": {"lattice_angstrom": [[9.567, 5.524, 0.0], [-9.567, 5.524, 0.0], [0.0, 0.0, 53.288]], "sites_fractional": [["Ga", 0.9868, 0.4845, 0.5272], ["Ga", 0.1735, 0.8264, 0.5286], ["Ga", 0.0017, 0.0013, 0.5296], ["Ga", 0.167, 0.338, 0.529], ["Ga", 0.3439, 0.6666, 0.5287], ["Ga", 0.3298, 0.1561, 0.5264], ["Ga", 0.4998, 0.4939, 0.528], ["Ga", 0.6633, 0.8339, 0.518], ["Ga", 0.5213, 0.0022, 0.5251], ["Ga", 0.6671, 0.3387, 0.5187], ["Ga", 0.839, 0.6767, 0.5286], ["Ga", 0.8151, 0.151, 0.5274], ["N", 0.1652, 0.6537, 0.5163], ["N", 0.343, 0.9941, 0.5154], ["N", 0.1665, 0.1671, 0.516], ["N", 0.3382, 0.499, 0.515], ["N", 0.4966, 0.8307, 0.5117], ["N", 0.4947, 0.3279, 0.5138], ["N", 0.6653, 0.6646, 0.515], ["N", 0.8363, 0.9977, 0.5138], ["N", 0.6696, 0.1753, 0.5118], ["N", 0.8324, 0.5083, 0.5138], ["N", 0.0093, 0.8382, 0.5159], ["N", 0.9898, 0.3184, 0.5154], ["Ga", 0.167, 0.6651, 0.4791], ["Ga", 0.3339, 0.9985, 0.4784], ["Ga", 0.1658, 0.1672, 0.4789], ["Ga", 0.3335, 0.5, 0.4786], ["Ga", 0.4967, 0.8321, 0.4759], ["Ga", 0.4968, 0.3324, 0.4769], ["Ga", 0.6666, 0.6635, 0.4775], ["Ga", 0.8372, 0.0025, 0.4771], ["Ga", 0.6673, 0.1663, 0.4759], ["Ga", 0.8362, 0.5036, 0.477], ["Ga", 0.0021, 0.835, 0.479], ["Ga", 0.9993, 0.3313, 0.4787], ["N", 0.0, 0.5, 0.4658], ["N", 0.1667, 0.8333, 0.4658], ["N", 0.0, 0.0, 0.4658], ["N", 0.1667, 0.3333, 0.4658], ["N", 0.3333, 0.6667, 0.4658], ["N", 0.3333, 0.1667, 0.4658], ["N", 0.5, 0.5, 0.4658], ["N", 0.6667, 0.8333, 0.4658], ["N", 0.5, 0.0, 0.4658], ["N", 0.6667, 0.3333, 0.4658], ["N", 0.8333, 0.6667, 0.4658], ["N", 0.8333, 0.1667, 0.4658], ["Ga", 0.0, 0.5, 0.429], ["Ga", 0.1667, 0.8333, 0.429], ["Ga", 0.0, 0.0, 0.429], ["Ga", 0.1667, 0.3333, 0.429], ["Ga", 0.3333, 0.6667, 0.429], ["Ga", 0.3333, 0.1667, 0.429], ["Ga", 0.5, 0.5, 0.429], ["Ga", 0.6667, 0.8333, 0.429], ["Ga", 0.5, 0.0, 0.429], ["Ga", 0.6667, 0.3333, 0.429], ["Ga", 0.8333, 0.6667, 0.429], ["Ga", 0.8333, 0.1667, 0.429], ["N", 0.1667, 0.6667, 0.417], ["N", 0.3333, 1.0, 0.417], ["N", 0.1667, 0.1667, 0.417], ["N", 0.3333, 0.5, 0.417], ["N", 0.5, 0.8333, 0.417], ["N", 0.5, 0.3333, 0.417], ["N", 0.6667, 0.6667, 0.417], ["N", 0.8333, 1.0, 0.417], ["N", 0.6667, 0.1667, 0.417], ["N", 0.8333, 0.5, 0.417], ["N", 0.0, 0.8333, 0.417], ["N", 1.0, 0.3333, 0.417], ["Ga", 0.1667, 0.6667, 0.3803], ["Ga", 0.3333, 1.0, 0.3803], ["Ga", 0.1667, 0.1667, 0.3803], ["Ga", 0.3333, 0.5, 0.3803], ["Ga", 0.5, 0.8333, 0.3803], ["Ga", 0.5, 0.3333, 0.3803], ["Ga", 0.6667, 0.6667, 0.3803], ["Ga", 0.8333, 1.0, 0.3803], ["Ga", 0.6667, 0.1667, 0.3803], ["Ga", 0.8333, 0.5, 0.3803], ["Ga", 0.0, 0.8333, 0.3803], ["Ga", 1.0, 0.3333, 0.3803], ["N", 0.0, 0.5, 0.3683], ["N", 0.1667, 0.8333, 0.3683], ["N", 0.0, 0.0, 0.3683], ["N", 0.1667, 0.3333, 0.3683], ["N", 0.3333, 0.6667, 0.3683], ["N", 0.3333, 0.1667, 0.3683], ["N", 0.5, 0.5, 0.3683], ["N", 0.6667, 0.8333, 0.3683], ["N", 0.5, 0.0, 0.3683], ["N", 0.6667, 0.3333, 0.3683], ["N", 0.8333, 0.6667, 0.3683], ["N", 0.8333, 0.1667, 0.3683], ["Ga", 0.0, 0.5, 0.3316], ["Ga", 0.1667, 0.8333, 0.3316], ["Ga", 0.0, 0.0, 0.3316], ["Ga", 0.1667, 0.3333, 0.3316], ["Ga", 0.3333, 0.6667, 0.3316], ["Ga", 0.3333, 0.1667, 0.3316], ["Ga", 0.5, 0.5, 0.3316], ["Ga", 0.6667, 0.8333, 0.3316], ["Ga", 0.5, 0.0, 0.3316], ["Ga", 0.6667, 0.3333, 0.3316], ["Ga", 0.8333, 0.6667, 0.3316], ["Ga", 0.8333, 0.1667, 0.3316], ["N", 0.1667, 0.6667, 0.3196], ["N", 0.3333, 1.0, 0.3196], ["N", 0.1667, 0.1667, 0.3196], ["N", 0.3333, 0.5, 0.3196], ["N", 0.5, 0.8333, 0.3196], ["N", 0.5, 0.3333, 0.3196], ["N", 0.6667, 0.6667, 0.3196], ["N", 0.8333, 1.0, 0.3196], ["N", 0.6667, 0.1667, 0.3196], ["N", 0.8333, 0.5, 0.3196], ["N", 0.0, 0.8333, 0.3196], ["N", 1.0, 0.3333, 0.3196], ["H", 0.3333, 1.0, 0.3004], ["H", 0.1667, 0.1667, 0.3004], ["H", 0.3333, 0.5, 0.3004], ["H", 0.5, 0.8333, 0.3004], ["H", 0.6667, 0.6667, 0.3004], ["H", 0.6667, 0.1667, 0.3004], ["H", 0.8333, 0.5, 0.3004], ["H", 0.0, 0.8333, 0.3004], ["H", 1.0, 0.3333, 0.3004], ["Ga", 0.9926, 0.4992, 0.997], ["Ga", 0.1844, 0.8303, 0.9975], ["Ga", 0.0026, 0.9971, 0.0079], ["Ga", 0.1629, 0.331, 0.0], ["Ga", 0.3402, 0.6591, 0.9987], ["Ga", 0.3304, 0.1641, 0.998], ["Ga", 0.514, 0.5007, 0.9997], ["Ga", 0.6702, 0.844, 0.9981], ["Ga", 0.5065, 0.0106, 0.9987], ["Ga", 0.6691, 0.3347, 0.0107], ["Ga", 0.8367, 0.6776, 0.9965], ["Ga", 0.8389, 0.1734, 0.9995], ["N", 0.1686, 0.6588, 0.0105], ["N", 0.337, 0.0024, 0.0112], ["N", 0.1685, 0.1667, 0.013], ["N", 0.3396, 0.4933, 0.0115], ["N", 0.5006, 0.838, 0.0106], ["N", 0.4965, 0.3272, 0.0131], ["N", 0.6719, 0.6771, 0.0111], ["N", 0.8376, 0.0045, 0.0124], ["N", 0.6722, 0.1679, 0.0141], ["N", 0.8331, 0.5097, 0.0121], ["N", 0.012, 0.8323, 0.0112], ["N", 0.0007, 0.3396, 0.0121], ["Ga", 0.1672, 0.6652, 0.0476], ["Ga", 0.3336, 0.0001, 0.0479], ["Ga", 0.1691, 0.169, 0.0496], ["Ga", 0.3341, 0.4996, 0.0482], ["Ga", 0.4996, 0.8336, 0.0477], ["Ga", 0.496, 0.3325, 0.0498], ["Ga", 0.6678, 0.6687, 0.0479], ["Ga", 0.8315, 0.0002, 0.0494], ["Ga", 0.6668, 0.1632, 0.0503], ["Ga", 0.8378, 0.5052, 0.0493], ["Ga", 0.0019, 0.8304, 0.0488], ["Ga", 0.0, 0.3347, 0.0483], ["N", 0.0, 0.5, 0.0607], ["N", 0.1667, 0.8333, 0.0607], ["N", 0.0, 0.0, 0.0607], ["N", 0.1667, 0.3333, 0.0607], ["N", 0.3333, 0.6667, 0.0607], ["N", 0.3333, 0.1667, 0.0607], ["N", 0.5, 0.5, 0.0607], ["N", 0.6667, 0.8333, 0.0607], ["N", 0.5, 0.0, 0.0607], ["N", 0.6667, 0.3333, 0.0607], ["N", 0.8333, 0.6667, 0.0607], ["N", 0.8333, 0.1667, 0.0607], ["Ga", 0.0, 0.5, 0.0975], ["Ga", 0.1667, 0.8333, 0.0975], ["Ga", 0.0, 0.0, 0.0975], ["Ga", 0.1667, 0.3333, 0.0975], ["Ga", 0.3333, 0.6667, 0.0975], ["Ga", 0.3333, 0.1667, 0.0975], ["Ga", 0.5, 0.5, 0.0975], ["Ga", 0.6667, 0.8333, 0.0975], ["Ga", 0.5, 0.0, 0.0975], ["Ga", 0.6667, 0.3333, 0.0975], ["Ga", 0.8333, 0.6667, 0.0975], ["Ga", 0.8333, 0.1667, 0.0975], ["N", 0.1667, 0.6667, 0.1095], ["N", 0.3333, 1.0, 0.1095], ["N", 0.1667, 0.1667, 0.1095], ["N", 0.3333, 0.5, 0.1095], ["N", 0.5, 0.8333, 0.1095], ["N", 0.5, 0.3333, 0.1095], ["N", 0.6667, 0.6667, 0.1095], ["N", 0.8333, 1.0, 0.1095], ["N", 0.6667, 0.1667, 0.1095], ["N", 0.8333, 0.5, 0.1095], ["N", 0.0, 0.8333, 0.1095], ["N", 1.0, 0.3333, 0.1095], ["Ga", 0.1667, 0.6667, 0.1462], ["Ga", 0.3333, 1.0, 0.1462], ["Ga", 0.1667, 0.1667, 0.1462], ["Ga", 0.3333, 0.5, 0.1462], ["Ga", 0.5, 0.8333, 0.1462], ["Ga", 0.5, 0.3333, 0.1462], ["Ga", 0.6667, 0.6667, 0.1462], ["Ga", 0.8333, 1.0, 0.1462], ["Ga", 0.6667, 0.1667, 0.1462], ["Ga", 0.8333, 0.5, 0.1462], ["Ga", 0.0, 0.8333, 0.1462], ["Ga", 1.0, 0.3333, 0.1462], ["N", 0.0, 0.5, 0.1582], ["N", 0.1667, 0.8333, 0.1582], ["N", 0.0, 0.0, 0.1582], ["N", 0.1667, 0.3333, 0.1582], ["N", 0.3333, 0.6667, 0.1582], ["N", 0.3333, 0.1667, 0.1582], ["N", 0.5, 0.5, 0.1582], ["N", 0.6667, 0.8333, 0.1582], ["N", 0.5, 0.0, 0.1582], ["N", 0.6667, 0.3333, 0.1582], ["N", 0.8333, 0.6667, 0.1582], ["N", 0.8333, 0.1667, 0.1582], ["Ga", 0.0, 0.5, 0.195], ["Ga", 0.1667, 0.8333, 0.195], ["Ga", 0.0, 0.0, 0.195], ["Ga", 0.1667, 0.3333, 0.195], ["Ga", 0.3333, 0.6667, 0.195], ["Ga", 0.3333, 0.1667, 0.195], ["Ga", 0.5, 0.5, 0.195], ["Ga", 0.6667, 0.8333, 0.195], ["Ga", 0.5, 0.0, 0.195], ["Ga", 0.6667, 0.3333, 0.195], ["Ga", 0.8333, 0.6667, 0.195], ["Ga", 0.8333, 0.1667, 0.195], ["N", 0.1667, 0.6667, 0.207], ["N", 0.3333, 1.0, 0.207], ["N", 0.1667, 0.1667, 0.207], ["N", 0.3333, 0.5, 0.207], ["N", 0.5, 0.8333, 0.207], ["N", 0.5, 0.3333, 0.207], ["N", 0.6667, 0.6667, 0.207], ["N", 0.8333, 1.0, 0.207], ["N", 0.6667, 0.1667, 0.207], ["N", 0.8333, 0.5, 0.207], ["N", 0.0, 0.8333, 0.207], ["N", 1.0, 0.3333, 0.207], ["H", 0.3333, 1.0, 0.2261], ["H", 0.1667, 0.1667, 0.2261], ["H", 0.3333, 0.5, 0.2261], ["H", 0.5, 0.8333, 0.2261], ["H", 0.6667, 0.6667, 0.2261], ["H", 0.6667, 0.1667, 0.2261], ["H", 0.8333, 0.5, 0.2261], ["H", 0.0, 0.8333, 0.2261], ["H", 1.0, 0.3333, 0.2261], ["Sr", 0.1334, 0.0072, 0.8148], ["O", 0.0032, 0.7461, 0.6685], ["O", 0.6616, 0.0266, 0.5507], ["Sr", 0.2073, 0.3884, 0.6485], ["Sr", 0.7912, 0.9615, 0.8314], ["Sr", 0.0119, 0.8968, 0.879], ["Sr", 0.4087, 0.299, 0.8859], ["O", 0.9397, 0.6331, 0.6123], ["O", 0.1283, 0.9397, 0.9177], ["O", 0.5079, 0.8344, 0.7717], ["Sr", 0.9969, 0.6539, 0.8176], ["O", 0.6518, 0.7316, 0.616], ["O", 0.7035, 0.1069, 0.8512], ["O", 0.7854, 0.7052, 0.7461], ["Sr", 0.1498, 0.5841, 0.5784], ["O", 0.1602, 0.2643, 0.9118], ["O", 0.2117, 0.0869, 0.7548], ["Sr", 0.4525, 0.3778, 0.8207], ["O", 0.1034, 0.1439, 0.6368], ["O", 0.9158, 0.8027, 0.8018], ["Sr", 0.3914, 0.0286, 0.7707], ["Sr", 0.1189, 0.6621, 0.879], ["O", 0.2606, 0.6315, 0.6754], ["Sr", 0.9394, 0.2952, 0.7721], ["O", 0.5448, 0.0771, 0.9661], ["O", 0.0606, 0.9069, 0.7156], ["Ga", 0.6709, 0.031, 0.948], ["Sr", 0.2839, 0.5141, 0.894], ["O", 0.1907, 0.6278, 0.9219], ["O", 0.2337, 0.8199, 0.964], ["Sr", 0.7586, 0.3529, 0.8836], ["O", 0.2748, 0.1636, 0.6917], ["Sr", 0.4805, 0.4058, 0.6961], ["Ga", 0.4044, 0.6394, 0.8419], ["O", 0.5319, 0.465, 0.5613], ["Sr", 0.417, 0.9934, 0.5838], ["O", 0.0481, 0.2637, 0.7352], ["O", 0.3412, 0.4525, 0.8527], ["Sr", 0.4219, 0.5554, 0.5933], ["O", 0.5535, 0.2517, 0.5967], ["O", 0.2572, 0.6338, 0.8238], ["Sr", 0.6798, 0.7173, 0.7871], ["Sr", 0.7089, 0.4404, 0.7604], ["O", 0.4081, 0.7068, 0.5611], ["O", 0.4067, 0.1286, 0.8132], ["O", 0.4868, 0.8818, 0.9293], ["Sr", 0.0347, 0.7916, 0.759], ["Ga", 0.4376, 0.2938, 0.5789], ["O", 0.8627, 0.7364, 0.964], ["O", 0.2378, 0.555, 0.6179], ["O", 0.7094, 0.986, 0.7298], ["O", 0.1392, 0.8435, 0.8487], ["O", 0.8225, 0.1822, 0.9661], ["Sr", 0.0664, 0.0724, 0.9443], ["Sr", 0.6632, 0.3327, 0.9525], ["O", 0.7863, 0.8833, 0.8777], ["Sr", 0.6281, 0.1519, 0.7169], ["O", 0.3703, 0.6323, 0.9651], ["O", 0.5818, 0.6966, 0.8302], ["O", 0.194, 0.8178, 0.5623], ["Sr", 0.1637, 0.4774, 0.7136], ["Sr", 0.3541, 0.8902, 0.8316], ["Sr", 0.6536, 0.6921, 0.9411], ["O", 0.5318, 0.4598, 0.7803], ["Sr", 0.3576, 0.1885, 0.6347], ["Sr", 0.7692, 0.4781, 0.5829], ["O", 0.8588, 0.4326, 0.7965], ["Sr", 0.1119, 0.3684, 0.8323], ["O", 0.9267, 0.4438, 0.5593], ["Sr", 0.7745, 0.6421, 0.6422], ["Ga", 0.2419, 0.0611, 0.7208], ["O", 0.3776, 0.0073, 0.7224], ["Sr", 0.3647, 0.0315, 0.9344], ["Sr", 0.2953, 0.3418, 0.7584], ["O", 0.9701, 0.0064, 0.5637], ["Sr", 0.9447, 0.025, 0.7417], ["Sr", 0.0489, 0.8547, 0.5891], ["O", 0.5511, 0.2541, 0.9133], ["O", 0.4986, 0.5275, 0.9072], ["Sr", 0.2687, 0.6482, 0.778], ["O", 0.6107, 0.3863, 0.8537], ["O", 0.7737, 0.1207, 0.9179], ["O", 0.1708, 0.3886, 0.7889], ["O", 0.3268, 0.3127, 0.6019], ["Sr", 0.2093, 0.7898, 0.7005], ["O", 0.3919, 0.7436, 0.8685], ["O", 0.3845, 0.5103, 0.7245], ["Sr", 0.6028, 0.9369, 0.8877], ["O", 0.6798, 0.3901, 0.7144], ["Sr", 0.9492, 0.1669, 0.883], ["O", 0.691, 0.8895, 0.9644], ["O", 0.5672, 0.4844, 0.9676], ["O", 0.8321, 0.6993, 0.5621], ["O", 0.0158, 0.4113, 0.8737], ["Sr", 0.0013, 0.3499, 0.939], ["Sr", 0.6638, 0.2464, 0.8213], ["O", 0.6496, 0.164, 0.7631], ["O", 0.678, 0.6869, 0.6844], ["Sr", 0.091, 0.2044, 0.5914], ["Sr", 0.5972, 0.7301, 0.7252], ["O", 0.4421, 0.4452, 0.6534], ["O", 0.3282, 0.1359, 0.5604], ["O", 0.2034, 0.8214, 0.7913], ["O", 0.1058, 0.6383, 0.7359], ["O", 0.2703, 0.9405, 0.619], ["Sr", 0.8521, 0.6469, 0.7056], ["Ga", 0.3274, 0.7398, 0.9448], ["Sr", 0.1482, 0.7041, 0.6386], ["Sr", 0.0143, 0.7023, 0.9371], ["Sr", 0.7223, 0.8352, 0.5757], ["Sr", 0.5004, 0.6846, 0.6556], ["O", 0.039, 0.1132, 0.8436], ["O", 0.1802, 0.3872, 0.5616], ["Sr", 0.6704, 0.6277, 0.8718], ["Sr", 0.3496, 0.3916, 0.9461], ["Ga", 0.6647, 0.9995, 0.7635], ["O", 0.1324, 0.2975, 0.9669], ["Sr", 0.0497, 0.9858, 0.6713], ["O", 0.3081, 0.164, 0.9641], ["O", 0.9386, 0.4901, 0.9641], ["O", 0.8867, 0.6266, 0.8914], ["O", 0.8177, 0.034, 0.7831]]}, "structure_after_r2scan": {"lattice_angstrom": [[9.567, 5.524, 0.0], [-9.567, 5.524, 0.0], [0.0, 0.0, 53.288]], "sites_fractional": [["Ga", 0.982, 0.4826, 0.5274], ["Ga", 0.1709, 0.8279, 0.5288], ["Ga", 0.9973, 0.0021, 0.5298], ["Ga", 0.1638, 0.3389, 0.5292], ["Ga", 0.3422, 0.6657, 0.5292], ["Ga", 0.3313, 0.1562, 0.5258], ["Ga", 0.4964, 0.4921, 0.5285], ["Ga", 0.6623, 0.8332, 0.518], ["Ga", 0.5167, 0.0015, 0.5259], ["Ga", 0.6666, 0.3382, 0.5191], ["Ga", 0.8349, 0.6763, 0.5285], ["Ga", 0.8113, 0.1494, 0.5277], ["N", 0.1628, 0.6535, 0.5169], ["N", 0.3396, 0.9919, 0.5148], ["N", 0.1661, 0.1677, 0.5165], ["N", 0.3357, 0.4984, 0.5152], ["N", 0.4949, 0.8304, 0.5123], ["N", 0.4951, 0.3294, 0.5137], ["N", 0.6614, 0.6628, 0.5149], ["N", 0.8333, 0.9981, 0.5136], ["N", 0.6663, 0.1733, 0.5121], ["N", 0.8308, 0.5086, 0.5137], ["N", 0.006, 0.8386, 0.516], ["N", 0.9864, 0.3179, 0.5155], ["Ga", 0.1667, 0.6649, 0.4796], ["Ga", 0.3337, 0.998, 0.4784], ["Ga", 0.1657, 0.1674, 0.4793], ["Ga", 0.3333, 0.5, 0.4788], ["Ga", 0.4963, 0.8323, 0.4764], ["Ga", 0.4972, 0.3329, 0.4771], ["Ga", 0.666, 0.6631, 0.4777], ["Ga", 0.8368, 0.0026, 0.4771], ["Ga", 0.667, 0.1662, 0.4762], ["Ga", 0.8358, 0.5036, 0.4772], ["Ga", 0.0018, 0.8351, 0.4792], ["Ga", 0.9987, 0.3311, 0.4789], ["N", 0.0, 0.5, 0.4658], ["N", 0.1667, 0.8333, 0.4658], ["N", 0.0, 0.0, 0.4658], ["N", 0.1667, 0.3333, 0.4658], ["N", 0.3333, 0.6667, 0.4658], ["N", 0.3333, 0.1667, 0.4658], ["N", 0.5, 0.5, 0.4658], ["N", 0.6667, 0.8333, 0.4658], ["N", 0.5, 0.0, 0.4658], ["N", 0.6667, 0.3333, 0.4658], ["N", 0.8333, 0.6667, 0.4658], ["N", 0.8333, 0.1667, 0.4658], ["Ga", 0.0, 0.5, 0.429], ["Ga", 0.1667, 0.8333, 0.429], ["Ga", 0.0, 0.0, 0.429], ["Ga", 0.1667, 0.3333, 0.429], ["Ga", 0.3333, 0.6667, 0.429], ["Ga", 0.3333, 0.1667, 0.429], ["Ga", 0.5, 0.5, 0.429], ["Ga", 0.6667, 0.8333, 0.429], ["Ga", 0.5, 0.0, 0.429], ["Ga", 0.6667, 0.3333, 0.429], ["Ga", 0.8333, 0.6667, 0.429], ["Ga", 0.8333, 0.1667, 0.429], ["N", 0.1667, 0.6667, 0.417], ["N", 0.3333, 1.0, 0.417], ["N", 0.1667, 0.1667, 0.417], ["N", 0.3333, 0.5, 0.417], ["N", 0.5, 0.8333, 0.417], ["N", 0.5, 0.3333, 0.417], ["N", 0.6667, 0.6667, 0.417], ["N", 0.8333, 1.0, 0.417], ["N", 0.6667, 0.1667, 0.417], ["N", 0.8333, 0.5, 0.417], ["N", 0.0, 0.8333, 0.417], ["N", 1.0, 0.3333, 0.417], ["Ga", 0.1667, 0.6667, 0.3803], ["Ga", 0.3333, 1.0, 0.3803], ["Ga", 0.1667, 0.1667, 0.3803], ["Ga", 0.3333, 0.5, 0.3803], ["Ga", 0.5, 0.8333, 0.3803], ["Ga", 0.5, 0.3333, 0.3803], ["Ga", 0.6667, 0.6667, 0.3803], ["Ga", 0.8333, 1.0, 0.3803], ["Ga", 0.6667, 0.1667, 0.3803], ["Ga", 0.8333, 0.5, 0.3803], ["Ga", 0.0, 0.8333, 0.3803], ["Ga", 1.0, 0.3333, 0.3803], ["N", 0.0, 0.5, 0.3683], ["N", 0.1667, 0.8333, 0.3683], ["N", 0.0, 0.0, 0.3683], ["N", 0.1667, 0.3333, 0.3683], ["N", 0.3333, 0.6667, 0.3683], ["N", 0.3333, 0.1667, 0.3683], ["N", 0.5, 0.5, 0.3683], ["N", 0.6667, 0.8333, 0.3683], ["N", 0.5, 0.0, 0.3683], ["N", 0.6667, 0.3333, 0.3683], ["N", 0.8333, 0.6667, 0.3683], ["N", 0.8333, 0.1667, 0.3683], ["Ga", 0.0, 0.5, 0.3316], ["Ga", 0.1667, 0.8333, 0.3316], ["Ga", 0.0, 0.0, 0.3316], ["Ga", 0.1667, 0.3333, 0.3316], ["Ga", 0.3333, 0.6667, 0.3316], ["Ga", 0.3333, 0.1667, 0.3316], ["Ga", 0.5, 0.5, 0.3316], ["Ga", 0.6667, 0.8333, 0.3316], ["Ga", 0.5, 0.0, 0.3316], ["Ga", 0.6667, 0.3333, 0.3316], ["Ga", 0.8333, 0.6667, 0.3316], ["Ga", 0.8333, 0.1667, 0.3316], ["N", 0.1667, 0.6667, 0.3196], ["N", 0.3333, 1.0, 0.3196], ["N", 0.1667, 0.1667, 0.3196], ["N", 0.3333, 0.5, 0.3196], ["N", 0.5, 0.8333, 0.3196], ["N", 0.5, 0.3333, 0.3196], ["N", 0.6667, 0.6667, 0.3196], ["N", 0.8333, 1.0, 0.3196], ["N", 0.6667, 0.1667, 0.3196], ["N", 0.8333, 0.5, 0.3196], ["N", 0.0, 0.8333, 0.3196], ["N", 1.0, 0.3333, 0.3196], ["H", 0.3333, 1.0, 0.3004], ["H", 0.1667, 0.1667, 0.3004], ["H", 0.3333, 0.5, 0.3004], ["H", 0.5, 0.8333, 0.3004], ["H", 0.6667, 0.6667, 0.3004], ["H", 0.6667, 0.1667, 0.3004], ["H", 0.8333, 0.5, 0.3004], ["H", 0.0, 0.8333, 0.3004], ["H", 1.0, 0.3333, 0.3004], ["Ga", 0.9894, 0.5002, 0.9975], ["Ga", 0.1816, 0.8314, 0.9979], ["Ga", 0.0008, 0.9965, 0.0076], ["Ga", 0.1622, 0.334, 0.0], ["Ga", 0.337, 0.6605, 0.9986], ["Ga", 0.3298, 0.1663, 0.998], ["Ga", 0.5133, 0.5039, 0.9993], ["Ga", 0.667, 0.843, 0.9974], ["Ga", 0.5054, 0.0118, 0.9986], ["Ga", 0.6702, 0.3362, 0.0095], ["Ga", 0.835, 0.6806, 0.9971], ["Ga", 0.8394, 0.1718, 0.9991], ["N", 0.1664, 0.6596, 0.0107], ["N", 0.3363, 0.004, 0.0112], ["N", 0.1666, 0.1677, 0.0127], ["N", 0.3393, 0.4957, 0.0115], ["N", 0.4985, 0.8388, 0.0106], ["N", 0.4979, 0.3299, 0.0126], ["N", 0.67, 0.6782, 0.0114], ["N", 0.8351, 0.0022, 0.0123], ["N", 0.6734, 0.1695, 0.0136], ["N", 0.8316, 0.5119, 0.0126], ["N", 0.0116, 0.8334, 0.0117], ["N", 0.9985, 0.3398, 0.0121], ["Ga", 0.1669, 0.6652, 0.0475], ["Ga", 0.3336, 0.0003, 0.0478], ["Ga", 0.1687, 0.169, 0.0493], ["Ga", 0.3343, 0.4999, 0.048], ["Ga", 0.4994, 0.8337, 0.0475], ["Ga", 0.4966, 0.3329, 0.0493], ["Ga", 0.6674, 0.6689, 0.0478], ["Ga", 0.8309, 0.9998, 0.0491], ["Ga", 0.6671, 0.1639, 0.0498], ["Ga", 0.8369, 0.5049, 0.0492], ["Ga", 0.0019, 0.8306, 0.0488], ["Ga", 0.9996, 0.3347, 0.0482], ["N", 0.0, 0.5, 0.0607], ["N", 0.1667, 0.8333, 0.0607], ["N", 0.0, 0.0, 0.0607], ["N", 0.1667, 0.3333, 0.0607], ["N", 0.3333, 0.6667, 0.0607], ["N", 0.3333, 0.1667, 0.0607], ["N", 0.5, 0.5, 0.0607], ["N", 0.6667, 0.8333, 0.0607], ["N", 0.5, 0.0, 0.0607], ["N", 0.6667, 0.3333, 0.0607], ["N", 0.8333, 0.6667, 0.0607], ["N", 0.8333, 0.1667, 0.0607], ["Ga", 0.0, 0.5, 0.0975], ["Ga", 0.1667, 0.8333, 0.0975], ["Ga", 0.0, 0.0, 0.0975], ["Ga", 0.1667, 0.3333, 0.0975], ["Ga", 0.3333, 0.6667, 0.0975], ["Ga", 0.3333, 0.1667, 0.0975], ["Ga", 0.5, 0.5, 0.0975], ["Ga", 0.6667, 0.8333, 0.0975], ["Ga", 0.5, 0.0, 0.0975], ["Ga", 0.6667, 0.3333, 0.0975], ["Ga", 0.8333, 0.6667, 0.0975], ["Ga", 0.8333, 0.1667, 0.0975], ["N", 0.1667, 0.6667, 0.1095], ["N", 0.3333, 1.0, 0.1095], ["N", 0.1667, 0.1667, 0.1095], ["N", 0.3333, 0.5, 0.1095], ["N", 0.5, 0.8333, 0.1095], ["N", 0.5, 0.3333, 0.1095], ["N", 0.6667, 0.6667, 0.1095], ["N", 0.8333, 1.0, 0.1095], ["N", 0.6667, 0.1667, 0.1095], ["N", 0.8333, 0.5, 0.1095], ["N", 0.0, 0.8333, 0.1095], ["N", 1.0, 0.3333, 0.1095], ["Ga", 0.1667, 0.6667, 0.1462], ["Ga", 0.3333, 1.0, 0.1462], ["Ga", 0.1667, 0.1667, 0.1462], ["Ga", 0.3333, 0.5, 0.1462], ["Ga", 0.5, 0.8333, 0.1462], ["Ga", 0.5, 0.3333, 0.1462], ["Ga", 0.6667, 0.6667, 0.1462], ["Ga", 0.8333, 1.0, 0.1462], ["Ga", 0.6667, 0.1667, 0.1462], ["Ga", 0.8333, 0.5, 0.1462], ["Ga", 0.0, 0.8333, 0.1462], ["Ga", 1.0, 0.3333, 0.1462], ["N", 0.0, 0.5, 0.1582], ["N", 0.1667, 0.8333, 0.1582], ["N", 0.0, 0.0, 0.1582], ["N", 0.1667, 0.3333, 0.1582], ["N", 0.3333, 0.6667, 0.1582], ["N", 0.3333, 0.1667, 0.1582], ["N", 0.5, 0.5, 0.1582], ["N", 0.6667, 0.8333, 0.1582], ["N", 0.5, 0.0, 0.1582], ["N", 0.6667, 0.3333, 0.1582], ["N", 0.8333, 0.6667, 0.1582], ["N", 0.8333, 0.1667, 0.1582], ["Ga", 0.0, 0.5, 0.195], ["Ga", 0.1667, 0.8333, 0.195], ["Ga", 0.0, 0.0, 0.195], ["Ga", 0.1667, 0.3333, 0.195], ["Ga", 0.3333, 0.6667, 0.195], ["Ga", 0.3333, 0.1667, 0.195], ["Ga", 0.5, 0.5, 0.195], ["Ga", 0.6667, 0.8333, 0.195], ["Ga", 0.5, 0.0, 0.195], ["Ga", 0.6667, 0.3333, 0.195], ["Ga", 0.8333, 0.6667, 0.195], ["Ga", 0.8333, 0.1667, 0.195], ["N", 0.1667, 0.6667, 0.207], ["N", 0.3333, 1.0, 0.207], ["N", 0.1667, 0.1667, 0.207], ["N", 0.3333, 0.5, 0.207], ["N", 0.5, 0.8333, 0.207], ["N", 0.5, 0.3333, 0.207], ["N", 0.6667, 0.6667, 0.207], ["N", 0.8333, 1.0, 0.207], ["N", 0.6667, 0.1667, 0.207], ["N", 0.8333, 0.5, 0.207], ["N", 0.0, 0.8333, 0.207], ["N", 1.0, 0.3333, 0.207], ["H", 0.3333, 1.0, 0.2261], ["H", 0.1667, 0.1667, 0.2261], ["H", 0.3333, 0.5, 0.2261], ["H", 0.5, 0.8333, 0.2261], ["H", 0.6667, 0.6667, 0.2261], ["H", 0.6667, 0.1667, 0.2261], ["H", 0.8333, 0.5, 0.2261], ["H", 0.0, 0.8333, 0.2261], ["H", 1.0, 0.3333, 0.2261], ["Sr", 0.0994, 0.9988, 0.8154], ["O", 0.9633, 0.7459, 0.669], ["O", 0.6579, 0.0262, 0.5514], ["Sr", 0.1406, 0.3834, 0.6506], ["Sr", 0.7723, 0.9621, 0.8308], ["Sr", 0.9918, 0.8981, 0.8809], ["Sr", 0.3821, 0.2977, 0.8862], ["O", 0.9099, 0.639, 0.6127], ["O", 0.1174, 0.9425, 0.9187], ["O", 0.4751, 0.8191, 0.7718], ["Sr", 0.9428, 0.6483, 0.8178], ["O", 0.6068, 0.7159, 0.6162], ["O", 0.6905, 0.1153, 0.8536], ["O", 0.7333, 0.6862, 0.747], ["Sr", 0.139, 0.5907, 0.5774], ["O", 0.1452, 0.2654, 0.9119], ["O", 0.1695, 0.0853, 0.756], ["Sr", 0.42, 0.3607, 0.8224], ["O", 0.0524, 0.1401, 0.6374], ["O", 0.8717, 0.8068, 0.8032], ["Sr", 0.344, 0.0222, 0.7714], ["Sr", 0.0854, 0.6541, 0.88], ["O", 0.2099, 0.6206, 0.6753], ["Sr", 0.8906, 0.3015, 0.7701], ["O", 0.5449, 0.0842, 0.9663], ["O", 0.0119, 0.9, 0.7174], ["Ga", 0.6614, 0.0308, 0.9478], ["Sr", 0.2621, 0.5138, 0.8938], ["O", 0.1705, 0.624, 0.9225], ["O", 0.2228, 0.821, 0.9643], ["Sr", 0.7236, 0.3201, 0.8833], ["O", 0.2276, 0.1524, 0.6925], ["Sr", 0.4301, 0.3979, 0.6957], ["Ga", 0.3832, 0.641, 0.8425], ["O", 0.515, 0.462, 0.5624], ["Sr", 0.4055, 0.9952, 0.5871], ["O", 0.0041, 0.2587, 0.7348], ["O", 0.3202, 0.4533, 0.8527], ["Sr", 0.3824, 0.5297, 0.5949], ["O", 0.5385, 0.2616, 0.6009], ["O", 0.2407, 0.6314, 0.8229], ["Sr", 0.6277, 0.7066, 0.7881], ["Sr", 0.65, 0.4295, 0.7604], ["O", 0.4042, 0.7028, 0.5619], ["O", 0.3725, 0.1165, 0.8147], ["O", 0.468, 0.8797, 0.9292], ["Sr", 0.9833, 0.7779, 0.7594], ["Ga", 0.4233, 0.2873, 0.5797], ["O", 0.8607, 0.7512, 0.9654], ["O", 0.1957, 0.5421, 0.6177], ["O", 0.6686, 0.9818, 0.7305], ["O", 0.0963, 0.8277, 0.8489], ["O", 0.83, 0.1624, 0.9654], ["Sr", 0.0617, 0.0805, 0.9454], ["Sr", 0.6425, 0.333, 0.9508], ["O", 0.7673, 0.8833, 0.881], ["Sr", 0.576, 0.1394, 0.7175], ["O", 0.3513, 0.6286, 0.9651], ["O", 0.5651, 0.7104, 0.8328], ["O", 0.187, 0.8235, 0.5627], ["Sr", 0.1201, 0.4741, 0.7142], ["Sr", 0.3112, 0.8752, 0.8317], ["Sr", 0.6593, 0.6996, 0.9382], ["O", 0.4769, 0.4506, 0.7822], ["Sr", 0.3012, 0.1817, 0.6359], ["Sr", 0.7532, 0.4775, 0.5833], ["O", 0.8048, 0.4323, 0.7954], ["Sr", 0.0876, 0.3708, 0.832], ["O", 0.9138, 0.4424, 0.5593], ["Sr", 0.7457, 0.6452, 0.642], ["Ga", 0.1948, 0.0533, 0.722], ["O", 0.3259, 0.9934, 0.7237], ["Sr", 0.3529, 0.0296, 0.9343], ["Sr", 0.2461, 0.338, 0.7593], ["O", 0.9594, 0.0091, 0.5633], ["Sr", 0.9039, 0.0243, 0.7439], ["Sr", 0.0323, 0.8591, 0.5884], ["O", 0.5227, 0.2507, 0.9129], ["O", 0.4805, 0.5303, 0.9067], ["Sr", 0.2286, 0.6438, 0.778], ["O", 0.5883, 0.3795, 0.854], ["O", 0.745, 0.1315, 0.9176], ["O", 0.1149, 0.3907, 0.7877], ["O", 0.2817, 0.279, 0.5982], ["Sr", 0.1577, 0.7816, 0.7006], ["O", 0.36, 0.7415, 0.8688], ["O", 0.3409, 0.5061, 0.7255], ["Sr", 0.5776, 0.9292, 0.8875], ["O", 0.626, 0.3775, 0.7146], ["Sr", 0.9268, 0.1646, 0.8832], ["O", 0.6675, 0.8782, 0.9637], ["O", 0.564, 0.4942, 0.9668], ["O", 0.8178, 0.6976, 0.5617], ["O", 0.9929, 0.4085, 0.8742], ["Sr", 0.9918, 0.3527, 0.9392], ["Sr", 0.6333, 0.2336, 0.8207], ["O", 0.5983, 0.1525, 0.7636], ["O", 0.6265, 0.6666, 0.684], ["Sr", 0.0482, 0.2068, 0.5914], ["Sr", 0.5542, 0.7242, 0.7256], ["O", 0.3706, 0.4265, 0.6528], ["O", 0.3578, 0.1375, 0.5587], ["O", 0.1563, 0.8121, 0.7919], ["O", 0.0477, 0.6254, 0.7352], ["O", 0.2385, 0.9375, 0.6192], ["Sr", 0.803, 0.6323, 0.7063], ["Ga", 0.3113, 0.7369, 0.9447], ["Sr", 0.1117, 0.7036, 0.6388], ["Sr", 0.0011, 0.7038, 0.938], ["Sr", 0.6838, 0.8149, 0.5758], ["Sr", 0.4513, 0.6673, 0.6552], ["O", 0.0185, 0.1144, 0.8443], ["O", 0.1661, 0.3917, 0.5614], ["Sr", 0.6531, 0.6247, 0.8721], ["Sr", 0.3451, 0.401, 0.9457], ["Ga", 0.6222, 0.9934, 0.7642], ["O", 0.1314, 0.3062, 0.967], ["Sr", 0.0007, 0.9832, 0.6733], ["O", 0.3097, 0.1725, 0.9642], ["O", 0.9233, 0.4847, 0.9652], ["O", 0.866, 0.6382, 0.8952], ["O", 0.7769, 0.043, 0.7844]]}, "definitions": "The barrier for holes is the channel's valence edge less the insulator's, and that for electrons is the insulator's conduction edge less the channel's. By our own rule, the glass's valence edge passes over one filled level for every 20 anions, which in oxides usually puts it 0.2 to 0.7 eV under the highest, and with nitrogen can put it further. Its conduction edge passes over up to as many empty levels that are spread over fewer than ten atoms.", "run_times": ["r²SCAN and HSE06 on the channel's crystal (4 atoms): 11 s on 16 vCPUs (Intel Xeon).", "melt, quench and vibrations of the glass with PET-MAD, 6 runs (113 atoms): 2,013 to 2,637 s each on 4 vCPUs (AMD EPYC).", "r²SCAN relaxation of the glass in the DFT code, 6 runs (113 atoms): 392 to 1,132 s each on 16 vCPUs (Intel Xeon).", "levels of the glass in the DFT code, once with HSE06 and twice with dielectric-dependent PBE0, 6 runs (113 atoms): 566 to 2,384 s each on 16 vCPUs (Intel Xeon).", "melt and quench of the insulator on the channel with PET-MAD, 10 runs (290 atoms): 1,496 to 3,274 s each on 16 vCPUs (AMD EPYC).", "r²SCAN relaxation of the stack in the DFT code, 10 runs (380 atoms): 614 to 1,552 s each on 16 vCPUs (Intel Xeon)."]}